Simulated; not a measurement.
{"formula": "BiMg2O2(AsO4)", "space_group": "Cmcm", "property": "band gap under pressure", "method": {"name": "r²SCAN, from cells of slightly less and more volume with the shape and atoms relaxed, at 0 K", "program": "dft", "known_error": "In our tests of r²SCAN on nine mostly stiff crystals without moments, the gap's dE/d ln V was on average 1.0 eV from the measured one and its dE/dP 7 meV per GPa, though a soft crystal's error per GPa can be many times that."}, "notes": ["The slopes leave out spin–orbit coupling, which can change them.", "The remaining notes are on the crystal's structure and ground state.", "With spin–orbit coupling a gap in r²SCAN is usually too narrow, so it needn't be nearer the real one than the gap without."], "caution": "Some of these results are doubtful; see the notes after them.", "values": {"gap_slope_with_pressure_meV_per_GPa": 19.5, "gap_slope_with_log_volume_eV": -1.68, "least_direct_gap_slope_with_log_volume_eV": -1.68, "hydrostatic_bulk_modulus_GPa": 86.5}, "structure": {"cell": {"a": 7.895, "b": 12.276, "c": 5.4}, "sites": [["Bi", "4c", 0, 0.093, 0.25], ["Mg", "8g", 0.1951, 0.4081, 0.25], ["As", "4c", 0, 0.6982, 0.25], ["O", "8e", 0.1696, 0, 0], ["O", "8f", 0, 0.3825, 0.0051], ["O", "8g", 0.1759, 0.7729, 0.25]], "relaxed_in": "r²SCAN", "starting_structure": "a calculated one from the Materials Project"}, "ground_state": {"method": "r²SCAN", "program": "dft", "energy_above_hull_meV_per_atom": 12, "band_gap_eV": 4.08, "band_gap_with_spin_orbit_eV": 3.68, "magnetic_order": "none"}, "notes_on_the_results": {"notes": ["With 2% less and more volume (steps of 0.02 in ln V), and the shape and atoms relaxed, the pressure changes by +1.81 and −1.65 GPa, which is a bulk modulus of 86.5 GPa. Each 1% of volume changes a by 0.28%, b by 0.52% and c by 0.20%.", "The r²SCAN gap changes by +34 meV when squeezed and by −33 meV when stretched, so dE/d ln V is −1.68 eV and dE/dP is 19.5 meV per GPa.", "The gap stays direct, so the least direct gap has nearly the same slope.", "Its elastic constants didn't settle whether the structure is mechanically stable, and these results are for it with its symmetry kept.", "The remaining notes are on the crystal's structure and ground state.", "Without spin–orbit coupling, a wide gap in r²SCAN of an oxide of Bi is typically within about 10% of the measured edge of absorption."]}, "run_times": {"this_property": ["r²SCAN relaxation in a fixed cell, 6 runs (20 atoms, 175 k-points): from 10 s (3 steps) to 23 s (6 steps) on 16 vCPUs (AMD EPYC), summing to 1.7 min.", "r²SCAN single point with band energies, 3 runs (20 atoms, bands at 44 k-points): from 7 s (45 k-points) to 8 s (48 k-points) on 16 vCPUs (AMD EPYC), summing to 23 s.", "Together these used 33 vCPU-minutes."]}}